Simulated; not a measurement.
{"formula": "BeTe", "space_group": "F-43m", "property": "the gap in a hybrid that is tuned to an exact condition in this crystal", "method": {"name": "an optimally tuned hybrid, starting from the crystal as relaxed in r²SCAN", "program": "Our DFT code; Quantum ESPRESSO 7.5 and the patched development version 8.0dev_s227 for the tuning; Wannier90 4.0.3", "run_in": "an optimally tuned hybrid with spin–orbit coupling", "in_general": "It is a PBE-based variant of Wing et al.'s hybrid (arXiv:2012.03278). Exact exchange has a share 1/ε∞ at long range. At short range it is tuned until removing an electron from a valence Wannier function costs its level's depth. Elements beyond Ni bring spin–orbit coupling. On 16 simple solids' measured cells, ours missed measured gaps by 0.13 eV on average, 0.4 at worst, allowing for omitted zero-point motion. Quantum ESPRESSO gives the energies, Wannier90 the function, pydefect the images' term and our DFT code the bands. Our own scripts find the share and the function's level and spread, and take spin–orbit coupling and off-mesh edges from a simpler hybrid.", "caveats": ["With r²SCAN's permittivity in place of a hybrid's, this version's gaps lay 0.1 eV under the published method's on average in 16 solids, and 0.3 eV under at most."]}, "notes": ["The crystal as relaxed in r²SCAN was calculated, with no atom moved, in a hybrid based on PBE whose share of exact exchange changes smoothly with the distance between electrons, from one value to another, and is half-way at 1.3 Å. That distance, set by a range parameter of 0.2 per bohr, is held fixed. Quantum ESPRESSO and Wannier90 tuned the share, and our DFT code gave the bands.", "The share at short range was tuned on a Wannier function of the topmost isolated valence bands (3 per formula unit), the one whose mean level was highest in a first trial. Its centre is at Te, and its spread is 2.92 Å²."], "structure": {"cell": {"a": 5.658}, "sites": [["Be", "4a", 0, 0, 0], ["Te", "4c", 0.25, 0.25, 0.25]], "relaxed_in": "r²SCAN", "starting_structure": "a calculated one from the Materials Project"}, "values": {"band_gap_by_the_optimally_tuned_hybrid_in_eV": 2.82, "excess_of_the_least_direct_gap_over_the_band_gap_by_the_optimally_tuned_hybrid_in_eV": 1.78, "tuned_share_of_exact_exchange_at_short_range_in_%": 35.4, "spread_of_the_Wannier_function_that_it's_tuned_on_in_Å²": 2.92}, "notes_on_the_results": {"notes": ["At long range the share is 14.5%, the inverse of the electronic permittivity, which by perturbation theory in r²SCAN is 6.88.", "In exact theory, taking an electron out of the highest filled level costs just that level's depth. A solid's bands are too spread out to show whether a hybrid obeys this, so it is asked of the function. In a cell of 32 atoms, with 0.34 eV added for the hole's periodic images, taking the electron out cost 0.14 eV more than the depth at a share of 26%, and 0.02 eV more than the depth at a share of 34%. A straight line through those gives the tuned share, 35.4%. An error of a tenth in the images' term would move that by 2.2 points.", "Band gap in the tuned hybrid, with spin–orbit coupling: 2.82 eV, indirect, from Γ to X. The least direct gap is 4.60 eV, at Γ. Without the coupling the band gap is 3.14 eV."]}, "run_times": {"this_calculation": ["Our DFT code, r²SCAN DFPT permittivity and Born charges with their ground state (2 atoms, 6×6×6 k-mesh, 6×6×6 k-mesh for the field's response in a reduced basis): 14 s on 4 vCPUs (Intel Xeon 6975P-C).", "pydefect, image-charge correction: 3 s on 4 vCPUs (AMD EPYC).", "Our DFT code, PBE-based global hybrid single point (2 atoms, 6×6×6 k-mesh): 8 s on 16 vCPUs (Intel Xeon).", "Our DFT code, range-separated hybrid single point (2 atoms, 6×6×6 k-mesh): 4 s on 16 vCPUs (Intel Xeon).", "Our DFT code, PBE-based global hybrid+SOC single point (2 atoms, 6×6×6 k-mesh): 9 s on 16 vCPUs (Intel Xeon)."]}}